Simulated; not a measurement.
{"formula": "Fr2Li2P2S6", "space_group": "C2/m", "property": "refractive index and optical absorption", "method": {"name": "r²SCAN+rVV10 by independent particles, moved to HSE06's gap, without excitons, local fields, phonons or spin–orbit coupling", "program": "dft", "known_error": "In our tests on 54 crystals with direct gaps over 1.2 eV, it missed the refractive index measured below the gap by 3% on average, while Abbe numbers were about a quarter too high, and absorption near the edge was often only half the measured."}, "notes": ["Local fields, which are strong in a molecule or a molecular ion, would lower the index most along its bonds, and can halve the birefringence.", "The onsets share the error of HSE06's gap. In our tests on 150 semiconductors to which it gave 1 to 4 eV, HSE06 missed the measured gap by 0.3 eV on average, and was up to about 1 eV too narrow in ionic ones.", "Coordinates of k are in the reciprocal axes of the conventional cell.", "The remaining notes are on the crystal's structure and ground state.", "Nearly all the compounds of Fr from which the hull is built are copies of like elements' compounds, so a missing competing phase is likelier than usual.", "The gap in r²SCAN+rVV10 is typically 20 to 30% too narrow, by our tests."], "structure": {"cell": {"a": 12.943, "b": 7.303, "c": 7.127, "beta": 98.52}, "sites": [["Fr", "4i", 0.1669, 0, 0.7429], ["Li", "4g", 0, 0.3108, 0], ["P", "4i", 0.4813, 0, 0.6502], ["S", "4i", 0.3811, 0, 0.1685], ["S", "8j", 0.0963, 0.2638, 0.3166]], "relaxed_in": "r²SCAN+rVV10", "starting_structure": "a guess, made by putting other elements into another crystal's structure, with its cell estimated from like compounds, by learned potentials and a fit to DFT's volumes"}, "values": {"refractive_index_at_long_wavelengths": 2.0, "electronic_permittivity": 4.0, "refractive_index_at_589_nm": 2.06, "refractive_index_at_589_nm_by_polarisation": {"at 31° from c": 2.01, "at 39° from a": 2.06, "along b": 2.12}, "birefringence_at_long_wavelengths": 0.097, "birefringence_at_589_nm": 0.104, "abbe_number": 22, "onset_of_direct_absorption_at_1_per_μm_eV": 3.94, "onset_above_band_gap_eV": 0.25, "onset_of_direct_absorption_at_10_per_μm_eV": 4.67, "direct_absorption_at_589_nm_per_μm": 0, "efficiency_of_an_ideal_solar_cell_0.5_μm_thick_by_direct_absorption_percent": 0.1}, "ground_state": {"method": "r²SCAN+rVV10", "program": "dft", "energy_above_hull_meV_per_atom": 22, "magnetic_order": "none"}, "notes_on_the_results": {"notes": ["Every transition is moved up by 0.73 eV, which makes the least direct gap 3.89 eV, as in HSE06. The band gap in HSE06 is 3.69 eV, and without phonons nothing is absorbed between the two.", "The transition across r²SCAN+rVV10's least direct gap, at a point near k = (0.52, 0, 0.45), is weak: its Kane energy 2|p|²/m is 0.09 eV, as a mean over polarisations. The first transition at that point whose mean Kane energy is 1 eV or more lies 1.33 eV higher.", "Some polarisation reaches 1 per μm at 3.90 eV, and at 4.58 eV all of them do, a spread of 0.67 eV. The first polarisation lies along b and the last at 35° from a, 90° apart.", "Up to 11 eV, the mean ε₂, smoothed by 0.1 eV, has peaks of 4.2 at 5.6 eV and 6.4 at 9.1 eV."]}, "run_times": {"this_property": ["HSE06 single point with band energies (12 atoms, 36 k-points, bands at 6 k-points): 15 s on 16 vCPUs (AMD EPYC).", "r²SCAN+rVV10 single point with independent-particle optics, 2 runs (12 atoms, 50 k-points): 44 s (1 k-point for the optics, 26 empty bands) and 7.8 min (60 empty bands, k·p interpolation between the k-points) on 4 vCPUs (Intel Xeon).", "Together these used 38 vCPU-minutes."]}}